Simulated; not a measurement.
{"formula": "Ba3MnFe2O8", "space_group": "P-3m1", "property": "a calculation that gave no result", "of": {"calculation": "a fit to the energies of spin orders", "settings": {"transition": "Néel"}}, "method": {"name": "a fit to the energies of spin orders, for the crystal as relaxed in r²SCAN+U (U = 1.7 eV on Mn and 2.5 eV on Fe)", "program": "The DFT code for the ground state"}, "notes": ["The remaining notes are on the crystal's structure and ground state.", "In our tests on oxides, the gap in r²SCAN with a U missed measured ones by 0.5 eV on average, and was about as often too wide as too narrow.", "r²SCAN+U can choose the wrong magnetic order, or give one to a crystal that really has none."], "structure": {"cell": {"a": 5.696, "c": 7.387}, "sites": [["Ba", "1a", 0, 0, 0], ["Ba", "2d", "1/3", "2/3", 0.341], ["Mn", "1b", 0, 0, 0.5], ["Fe", "2d", "1/3", "2/3", 0.7667], ["O", "2d", "1/3", "2/3", 0.0065], ["O", "6i", 0.1588, 0.8412, 0.6602]], "relaxed_in": "r²SCAN+U (U = 1.7 eV on Mn and 2.5 eV on Fe)", "starting_structure": "a calculated one from the Alexandria database"}, "ground_state": {"method": "r²SCAN+U", "program": "dft", "energy_above_hull_meV_per_atom": 81, "magnetic_order": "antiferromagnetic"}, "notes_on_the_results": {"notes": ["The calculation in r²SCAN+U (U = 1.7 eV on Mn and 2.5 eV on Fe) gave no ordering temperature. The couplings were to be fitted to the energies of collinear orders. 14 runs were made, in cells of up to 28 atoms, of which 2 are left out, for moments that changed their sizes or directions. The k-meshes have 24 to 48 points. That leaves too few to fix the couplings, so there are no values. Spins that turn over or change size with their order don't follow a Heisenberg model."]}, "run_times": {"this_calculation": ["r²SCAN+U single point, 7 runs (spin-polarised): from 10 s (14 atoms, 48 k-points) to 23 s (28 atoms, 36 k-points) on 4 vCPUs (AMD EPYC), summing to 2.0 min.", "r²SCAN+U single point, 7 runs (28 atoms, 24 k-points, spin-polarised): 9 to 16 s each on 16 vCPUs (AMD EPYC), summing to 79 s.", "Together these used 29 vCPU-minutes."]}}